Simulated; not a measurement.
{"formula": "La4Y15Sc", "space_group": "P4/mmm", "property": "electric field gradients and quadrupole couplings", "method": {"name": "r²SCAN", "program": "dft", "known_error": "In our tests on 74 crystals, none a known magnet or with a U, 83 quadrupole couplings lay typically 10% from the measured ones, but small ones can be far off, and in four salts with nearly degenerate d orbitals Fe's Mössbauer splittings were mostly 1.6 to 3 times too large."}, "notes": ["The gradients are those of the magnetic state, whose order, uneven filling of the orbitals or slight distortion can give a site a gradient or an asymmetry that the structure's symmetry forbids.", "The remaining notes are on the crystal's structure and ground state.", "r²SCAN can give a metal moments that are too large, or that the real one lacks, and can choose the wrong order."], "caution": "Some of these results are doubtful; see the notes after them.", "values": {"sites": null}, "structure": {"cell": {"a": 5.105, "c": 26.16}, "sites": [["La", "2g", 0, 0, 0.1956], ["La", "2g", 0, 0, 0.3985], ["Y", "1c", 0.5, 0.5, 0], ["Y", "2e", 0, 0.5, 0.5], ["Y", "2h", 0.5, 0.5, 0.1947], ["Y", "2h", 0.5, 0.5, 0.3983], ["Y", "4i", 0, 0.5, 0.094], ["Y", "4i", 0, 0.5, 0.2968], ["Sc", "1a", 0, 0, 0]], "relaxed_in": "r²SCAN", "starting_structure": "a calculated one from the Alexandria database"}, "ground_state": {"method": "r²SCAN", "program": "dft", "energy_above_hull_meV_per_atom": 36, "magnetic_order": "antiferromagnetic"}, "notes_on_the_results": {"notes": ["The gradients are for atoms at rest. Vzz is the tensor's principal value of largest size, in 10²¹ V/m², and η its asymmetry. C_Q is the size of eQVzz/h, for ⁴⁵Sc, which has spin 7/2 and Q = −220 mb (Stone, IAEA, INDC(NDS)-0833, 2021). A site's number counts its element's sites in the structure's order. None is given as a value, since a gradient at Sc didn't settle.", "The gradient at Sc didn't settle, since its Vzz of about −0.58 changes by 0.26 on a coarser mesh of k-points.", "Vzz at other sites: La1 +2.49, La2 +1.60, Y1 +3.66, Y2 +3.08, Y3 −3.77, Y4 −3.58, Y5 +1.05, Y6 +3.08. Vzz at Y5 is unsure, since it changes much with the k-points.", "At another element's site that isn't called unsure, a coarser mesh of k-points may change the gradient by up to a quarter, or by 0.04 × 10²¹ V/m² where it is small.", "The remaining notes are on the crystal's structure and ground state.", "In its magnetic order, a distortion shifts atoms by up to 0.05 Å, which is averaged out in the structure that is given."]}, "run_times": {"this_property": ["r²SCAN single point with electric field gradients, with its SCF unconverged, 4 runs (40 atoms, spin-polarised): from 35 min (36 k-points) to 98 min (72 k-points) on 16 vCPUs, summing to 4.1 h.", "r²SCAN single point with electric field gradients, 2 runs (40 atoms, spin-polarised): 58 min (72 k-points) and 66 min (36 k-points) on 32 vCPUs (Intel Xeon).", "Together these used 133 vCPU-hours."]}}